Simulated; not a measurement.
{"step": "Si3H8* → SiH3SiH2* + SiH3*", "covered_by": "F*, 12 in the cell, or 12.3 a nm²", "face": "CsCl-type RuSi(110)", "about": "Part of a network of reactions for the thermal atomic layer deposition of RuSi on itself. The slab was cut from the crystal at rev-vdW-DF2's lattice (a = 2.931 Å), and is 6.3 Å thick, with its lowest 50% of atoms held and Ru and Si outermost. In rev-vdW-DF2 it had the lowest surface energy of 8 endings of 5 low-index faces that aren't polar, each in its smallest cell, at chemical potentials midway between those of the film's equilibria with its two neighbouring solids. In rev-vdW-DF2's tests of this slab with Cl, CO and an adatom, a finer k-mesh than the energies' moved an energy of adsorption by up to 0.03 eV (1.5%), a wider cell (where the site was the same) by 0.02 eV (1.1%), and more held layers by 0.04 eV (2.2%), where the percentages are of those energies' mean size. The film is taken to be this form of the crystal, though it may grow in another, or be amorphous.", "method": "Plane-wave PAW DFT in our DFT code. rev-vdW-DF2 made the structures and vibrations, from starts that learned potentials proposed, and r²SCAN+rVV10, optB88-vdW and RPBE are single points on those structures. optB88-vdW is close kin to rev-vdW-DF2, so their agreement shows little. RPBE has no dispersion, so it binds large fragments too weakly, to the slab and to each other. A star marks what is adsorbed. Energies are electronic, with no zero-point energy unless they say so. PET-MAD ran with D3 dispersion. The slab is Ru32Si32, with its lowest 32 atoms held, in a cell of 0.97 nm² by 27.5 Å, with a dipole correction. Its k-mesh is 2×2 shifted for structures and 3×3 for energies, which are extrapolated from a Gaussian smearing of 0.2 eV. Each energy had a search for lower electronic states. rev-vdW-DF2's also tested for a magnet, and the other methods have spin only where it found one. In a bond or a structure the slab's atoms are marked (s) and the layer's (l), and z is from the slab's highest atom under the layer alone. Atoms count as bonded within 1.22 times the sum of their covalent radii plus 0.1 Å, and hollows of different stacking aren't told apart. Wavenumbers are with the slab held still, so by the reduced mass the stretch of a bond to one of its atoms is too low, by up to about half where that atom is much the lighter. The layer is held still too, so the stretch of a heavy atom's bond to one of its light atoms can be several times too low. The layer's copies are spectators, and whatever the equation names is added to them. Every structure has that same count, which stay whole on the slab but are arranged anew, and its energy is taken against the layer alone, as its own search arranged it, which needn't be the lowest way. What is added can squeeze the spectators into the rest of a small cell, which can cost more than on a wide face at this coverage. Only a metal atom that is added, bare or in a complex, may bond to spectators, and not if one of its ligands is their like. Any other bond to one counts as another species, and so as another step. Whether such a layer would form, or last at a process's temperature, isn't tested here. Each reactant and product is at its lowest found, in a cell of its own with the whole layer. But Si3H8* was sought by landing the free molecule, so a lower form may lie behind a barrier. A path may pass through such a form, and the values still count from the given one.", "the_layer_alone_in_rev-vdW-DF2": {"copies_by_their_bonds": {"F to 1 Si": 10, "F to 1 Ru and 1 Si": 2}, "it_rebuilds_the_face": "It moves atoms of the slab by up to about 1.7 Å."}, "search": "The learned potential PET-MAD began 36 scans and 80 guesses with the bonds half made, tried tops in 64 further arrangements of the spectators, and refined the lowest.", "known_errors": ["Against 15 barriers of small molecules on Ru, Rh, Ir and NiAl, derived from measurements (three are those of functionals that match molecular beams, one of them RPBE), the mean absolute error was 0.41 eV (46% of the mean size) in rev-vdW-DF2, 0.50 (55%) in r²SCAN+rVV10, 0.35 (39%) in optB88-vdW and 0.16 (18%) in RPBE. On average rev-vdW-DF2 put the 7 from the gas 0.56 eV (77%) too low, the 5 splittings on the surface 0.29 eV (31%) too low and the 3 recombinations 0.28 eV (22%) too high. In rev-vdW-DF2, 29 differences between them of over 0.2 eV (0.87 on average) were 58% off, and 86% had the right sign. So rev-vdW-DF2 missed our pass mark (0.2 eV and 25%, with differences under 50% off and 85% right in sign). RPBE met it. Trends between faces are barely tested. No measured case had a halogen, a precursor or a large ligand, or was on Mo or a silicide.", "That check is of clean faces. Among spectators only two values were checked, water's binding among O on Ru and CO's barrier to burning among O on Rh (with 0.44 of a layer, against the measured 0.5), and the mean absolute error was 0.18 eV (20% of the mean size) in rev-vdW-DF2, 0.33 (37%) in r²SCAN+rVV10, 0.18 (21%) in optB88-vdW and 0.27 (30%) in RPBE. These are too few for a pass.", "A lower arrangement may exist. A fragment that is no step's reactant has seldom had such a start.", "Of 161 random states and tops on covered faces, a search twice as long from another seed found one lower by over 0.1 eV for 29 (18%), by 1.12 eV at most, and only a higher one for 25. It found one for 1 of the 2 that had none.", "In 14 random cases with no spin in the narrower cells, VASP's r²SCAN+rVV10 gave the saddles' heights over their two ends within 0.008 eV of this program's on average (1.0% of their mean size), and 0.04 eV at worst."], "outcome": "Its barrier is unknown, which doesn't show that the step is slow. The search with the potential found no path from these reactants to these products. That may mean that the layer leaves it no room or reacts with it, or only that the search failed.", "reaction_energy_eV": {"covered": {"rev-vdW-DF2": 0.19, "r²SCAN+rVV10": -0.56, "optB88-vdW": 0.87, "RPBE": 1.42, "range": "1.98 eV, 261% of their mean size (1.43 eV without RPBE)", "signs": "differ"}}, "doubts": ["Some of these results are doubtful; see the notes after them."], "notes_on_the_results": {"doubts": ["Si3H8*, with the layer, moves an atom of the slab by about 1.97 Å, so it doesn't simply lie on the face as that was cut.", "In rev-vdW-DF2 3 of 7 starts of Si3H8* didn't stay as they were. The lowest of those moved an atom of the surface by 3.4 Å, 0.07 eV above the given state.", "On PET-MAD 43 of 112 starts of Si3H8* broke up, so it may split where it reaches the slab, as most of those starts put it in a ready hole in the layer. Its state is only the lowest that stayed whole.", "On PET-MAD 82 of 112 starts of Si3H8* on the clean face broke up, so it may split as it lands. Its state is only the lowest that stayed whole.", "SiH3SiH2*, with the layer, moves an atom of the slab by about 2.19 Å, so it doesn't simply lie on the face as that was cut.", "SiH3SiH2* has a pose 0.89 eV lower in rev-vdW-DF2 that counts as broken, though its Si–H distance is only 2.17 Å, so its energy depends on where a bond is taken to end.", "In rev-vdW-DF2 5 of 6 starts of SiH3SiH2* didn't stay as they were. The lowest of those became SiH2SiH2* + H*, 0.89 eV below the given state, which may be short-lived.", "SiH3SiH2* on the clean face is 0.63 eV higher in rev-vdW-DF2 in the lowest pose found with no bond past the usual limit.", "In rev-vdW-DF2 1 of 6 starts of SiH3SiH2* on the clean face didn't stay as they were. The lowest of those became SiH2SiH2* + H*, 0.37 eV above the given state, which may be short-lived.", "SiH3*, with the layer, moves an atom of the slab by about 2.1 Å, so it doesn't simply lie on the face as that was cut."]}, "run_times": ["a search for a fragment's layers with the learned potential PET-MAD (84 atoms): 1,757 s on 16 vCPUs (AMD EPYC).", "anneals by molecular dynamics, and relaxations with a learned potential, and not DFT (76 atoms): 115 s on one shared H100.", "relaxations with a learned potential, and not DFT (76 atoms): 3 s on one shared H100.", "rev-vdW-DF2 relaxation of a slab in our DFT code, 4 runs (76 atoms): 64 to 122 s each on 16 vCPUs (AMD EPYC).", "rev-vdW-DF2 single point on a slab in our DFT code, with a search for lower electronic states (76 atoms): 317 s on 16 vCPUs (AMD EPYC).", "a search for a fragment's poses with the learned potential PET-MAD (75 atoms): 944 s on 16 vCPUs (AMD EPYC).", "a search for a step's saddles with the learned potential PET-MAD, 2 runs (75 to 87 atoms): 905 to 2,392 s each on 16 vCPUs (AMD EPYC, Intel Xeon).", "a search for a fragment's poses among spectators with the learned potential PET-MAD (87 atoms): 1,933 s on 16 vCPUs (Intel Xeon)."]}